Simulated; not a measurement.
{"formula": "Ti3Co4Zn", "space_group": "R-3m", "property": "magnetic moments under pressure", "method": {"name": "r²SCAN, from cells of slightly less and more volume with the shape and atoms relaxed, at 0 K", "program": "dft", "known_error": "In our tests of r²SCAN on three strongly magnetic metals, the net moment's fall with pressure was within 12% of the measured one in two of them, but three times too small in YFe₂, and in 29 crystals whose d ln m/d ln V was 1 or more, another meta-GGA found no magnetic order in half, and typically differed by a factor of two in the rest."}, "notes": ["The remaining notes are on the crystal's structure and ground state.", "r²SCAN can give a metal moments that are too large, or that the real one lacks, and can choose the wrong order."], "structure": {"cell": {"a": 4.15, "c": 20.408}, "sites": [["Ti", "3a", 0, 0, 0], ["Ti", "6c", 0, 0, 0.2446], ["Co", "6c", 0, 0, 0.1215], ["Co", "6c", 0, 0, 0.3725], ["Zn", "3b", 0, 0, 0.5]], "relaxed_in": "r²SCAN", "starting_structure": "a calculated one from the Alexandria database"}, "values": {"log_moment_slope_with_log_volume": 2.49, "hydrostatic_bulk_modulus_GPa": 167}, "ground_state": {"method": "r²SCAN", "program": "dft", "energy_above_hull_meV_per_atom": 0, "magnetic_order": "ferromagnetic"}, "notes_on_the_results": {"notes": ["With 2% less and more volume (steps of 0.02 in ln V), and the shape and atoms relaxed, in the same magnetic order, the pressure changes by +3.50 and −3.17 GPa, which is a bulk modulus of 167 GPa. Each 1% of volume changes a by 0.33% and c by 0.34%.", "The integral of the spin density's size, which is 0.83 μB per atom, changes by −4.88% when squeezed and by +5.07% when stretched, so d ln m/d ln V is 2.49. The net moment changes by +0.001 and −0.001 μB per formula unit."]}, "run_times": {"this_property": ["r²SCAN relaxation in a fixed cell, 5 runs (8 atoms, 864 k-points, spin-polarised): from 15 s to 22 s (both of those: 3 steps) on 16 vCPUs (AMD EPYC), summing to 89 s."]}}